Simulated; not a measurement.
{"formula": "VCrMn3", "space_group": "Cmcm", "property": "relaxed structure and formation energy", "method": {"name": "r²SCAN", "program": "dft", "known_error": "On magnetic metals in our tests, it missed measured formation enthalpies by 0.08 eV per atom and volumes by 2% on average. Its competing phases and elements may have used any of our builds. Put on one zero, their energies agreed within 0.13 meV per atom in nine of ten, but about one magnetic run in fifty ended in another state."}, "notes": ["A learned potential took the relaxation's first steps, and DFT finished it. No distortion of lower symmetry was looked for, except any that an order of spins or orbitals brings, so the crystal may be unstable against one.", "The hull is built from a list of measured and predicted phases of these elements, in the same method. Most of those were relaxed by a learned potential and then loosely by DFT, which in a few left the potential's cell as it was.", "In our tests the cohesive energies of 22 transition metals missed by 0.4 eV per atom on average, and a compound carries its elements' errors in proportion.", "The states at the Fermi level are averaged over about 0.1 eV.", "A label such as Mn1 counts that element's sites, in the structure's order.", "The formation energy is relative to bcc V, antiferromagnetic bcc Cr and antiferromagnetic δ-Mn (lower in r²SCAN than its usual form).", "Our list of phases has no other structure of this formula, so none was compared.", "r²SCAN puts the magnetic metals Cr, Fe and Co too low in energy beside many of their compounds, so one that has been made can seem unstable, most of all where that element is among its competing phases. In our tests, the formation energies of CoSb, Co₂P, Zr₂Co, HfCo₂, FeGe, FeSi and Cr₃Si lay about 0.1 to 0.2 eV per atom above measured ones, but those of Pt's alloys with Cr or Fe (CrPt₃, FePt, FePt₃ and Fe₃Pt) lay about as far below.", "r²SCAN can give a metal moments that are too large, or that the real one lacks, and can choose the wrong order.", "r²SCAN's large moments on Mn made several metals' volumes over 5% too large in our tests."], "caution": "Some of these results are doubtful; see the notes after them.", "values": {"formation_energy_eV_per_atom": -0.101, "energy_above_hull_meV_per_atom": 0, "cohesive_energy_eV_per_atom": 3.67, "band_gap_eV": 0.0, "states_at_fermi_level_per_eV_per_atom": 0.37, "unenhanced_sommerfeld_coefficient_mJ_per_K2_per_mol_of_atoms": 0.88, "density_g_per_cm3": 6.31, "volume_Å3_per_atom": 14.1, "magnetic_order": "antiferromagnetic", "kind_of_order_is_decided_in_this_method": true, "net_moment_μB_per_formula_unit": 0.0, "dimensions_of_bonding": 3, "is_polar": false, "nearest_neighbours_Å": {"Cr–Mn": 2.62, "V–Mn": 2.63}, "neighbours": {"V": "9 Mn (6 at 2.63, 2 at 2.64 and 1 at 3.09 Å) and 5 Cr (4 at 3.03 and 1 at 3.06 Å)", "Cr": "9 Mn (8 at 2.62 to 2.64 and 1 at 3.10 Å) and 5 V (4 at 3.03 and 1 at 3.06 Å)", "Mn1": "2 V at 2.63 Å, 3 Cr (2 at 2.64 and 1 at 3.10 Å) and 9 Mn (4 at 2.65, 4 at 3.03 and 1 at 3.07 Å)", "Mn2": "4 Cr (2 at 2.62 and 2 at 2.63 Å), 4 V (2 at 2.63 and 2 at 2.64 Å) and 6 Mn (4 at 3.03, 1 at 3.05 and 1 at 3.07 Å)", "Mn3": "3 V (2 at 2.63 and 1 at 3.09 Å), 2 Cr at 2.63 Å and 9 Mn (4 at 2.65 to 2.66 and 5 at 3.03 to 3.05 Å)"}, "lowest_mixture_of_other_formulas": [{"formula": "VMn2", "space_group": "I4/mmm", "share_of_atoms": 0.6, "formation_energy_eV_per_atom": -0.161, "structure_is_by_analogy": true}, {"formula": "Cr", "share_of_atoms": 0.2}, {"formula": "Mn", "share_of_atoms": 0.2}], "energy_above_that_mixture_meV_per_atom": -4}, "structure": {"cell": {"a": 4.285, "b": 15.361, "c": 4.285}, "sites": [["V", "4c", 0, 0.1498, 0.25], ["Cr", "4c", 0, 0.3492, 0.25], ["Mn", "4c", 0, 0.5509, 0.25], ["Mn", "4c", 0, 0.7506, 0.25], ["Mn", "4c", 0, 0.9489, 0.25]], "relaxed_in": "r²SCAN", "before_relaxation": {"source": "a calculated one from the Alexandria database", "space_group": "Cmcm", "cell": {"a": 4.024, "b": 14.215, "c": 4.03}, "sites": [["V", "4c", 0, 0.1497, 0.25], ["Cr", "4c", 0, 0.3534, 0.25], ["Mn", "4c", 0, 0.5537, 0.25], ["Mn", "4c", 0, 0.7498, 0.25], ["Mn", "4c", 0, 0.9462, 0.25]]}}, "notes_on_the_results": {"notes": ["Against the structure on which the magnetic orders were first compared, the lowest one's relaxation strains the crystal by up to 2.7% and shifts atoms by up to 0.10 Å."]}, "run_times": {"relaxation_and_ground_state": ["The learned potential PET-OMat, first guess at the structure, which DFT may not use (10 atoms): 10 s on 4 vCPUs (AMD EPYC).", "r²SCAN single point, 2 runs (10 atoms, spin-polarised): 52 s (72 k-points) and 4.2 min (400 k-points, light settings) on 4 vCPUs (Intel Xeon).", "r²SCAN single point, 2 runs (10 atoms, 400 k-points, spin-polarised, light settings): 4.8 to 5.0 min each on 16 vCPUs (Intel Xeon).", "r²SCAN relaxation, 10 runs (spin-polarised): from 18 s (10 atoms, 280 k-points, 6 steps) to 1.9 min (10 atoms, 280 k-points, 15 steps) on 16 vCPUs (Intel Xeon), summing to 9.6 min.", "r²SCAN single point, 47 runs (10 atoms, spin-polarised, light settings): from 24 s (400 k-points) to 2.5 min (336 k-points) on 4 vCPUs (Intel Xeon), summing to 57 min.", "r²SCAN single point, 19 runs (spin-polarised): from 10 s (10 atoms, 384 k-points, light settings) to 53 s (20 atoms, 168 k-points, light settings) on 16 vCPUs (Intel Xeon), summing to 9.3 min.", "r²SCAN single point, with its SCF unconverged (10 atoms, 400 k-points, spin-polarised, light settings): 28 min on 4 vCPUs (Intel Xeon).", "r²SCAN single point with band energies (20 atoms, 324 k-points, bands at 174 k-points, spin-polarised): 2.4 min on 16 vCPUs (Intel Xeon).", "Together these used 14 vCPU-hours."]}}